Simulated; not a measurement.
{"formula": "SrMg9Al2", "space_group": "I4_1/amd", "property": "orbital make-up of the electronic states", "method": {"name": "r²SCAN, with Löwdin's projections of the states", "program": "our DFT code", "known_error": "In our tests on 61 crystals, our DFT code and VASP agreed within 0.05 eV on a centre and 1 point on a share nine times in ten, but another choice of orbitals often changes a share by 10 to 60% of itself, and typically moves a centre by 0.1 eV, or by 0.3 for an early metal's d and 0.7 for a metal's p."}, "notes": ["Our DFT code projects the states on free atoms' orbitals, made orthogonal by Löwdin's method, and our own script averages over energy, so counts and shares are approximate.", "A shell's centre is the mean energy of the middle 80% of its filled states, over all its element's atoms, and its marks are the means around their 10% and 90% points. Its count includes its share of the bonds, so a formally empty shell has one too.", "Energies are from the Fermi level, and states are counted down to −17 eV. A shell may have gaps between its marks, so its centre is a mean and needn't be a level. Weight in a distant band can pull a mark far out, and the centre too.", "Densities of states are of both spins, and are converged to about 5%, except beside narrow peaks and in dips. Those at the Fermi level are averaged over about 0.1 eV, so beside a steep edge they take in its tail.", "The empty d shell of Sr is projected on for the shares, and not for the counts.", "The d shell of Sr is wide enough to take in part of the neighbours' states, so its weight at the Fermi level can be too high."], "caution": "Some of these results are doubtful; see the notes after them.", "values": {"filled_shells": {"Al 3p": {"electrons_per_atom": 3.8, "centre_eV": -2.5, "lower_mark_eV": -4.9, "upper_mark_eV": -0.9}}, "states_at_the_fermi_level_per_eV_per_atom": 0.48, "mean_states_per_eV_per_atom_in_ranges_from_the_fermi_level": {"−1.5 to 0 eV": 0.38, "−0.3 to 0 eV": 0.36, "0 to 0.3 eV": 0.48, "0 to 1.5 eV": 0.47}, "shares_at_the_fermi_level_percent": {"Sr 4d": 17, "Al 3p": 12, "the rest": 71}, "states_at_the_fermi_level_per_eV_per_atom_of_its_element": {"Sr 4d": 0.98, "Al 3p": 0.36}}, "structure": {"origin_choice": 2, "cell": {"a": 12.123, "c": 7.771}, "sites": [["Sr", "4a", 0, 0.75, 0.125], ["Mg", "4b", 0, 0.25, 0.375], ["Mg", "32i", 0.1233, 0.049, 0.1848], ["Al", "8d", 0, 0, 0.5]], "relaxed_in": "r²SCAN", "starting_structure": "a calculated one from the Alexandria database"}, "ground_state": {"method": "r²SCAN", "program": "our DFT code", "energy_above_hull_meV_per_atom": 18, "magnetic_order": "none"}, "notes_on_the_results": {"notes": ["Within 1.5 eV of the Fermi level the density of states, per eV and atom and averaged over about 0.1 eV, is highest (0.57) at +1.10 eV. Within 1.5 eV of the Fermi level it is lowest (0.23) at −0.35 eV.", "The rest of the states lies in shells that aren't named, such as most elements' outer s, or in no orbital, as between the atoms. At the Fermi level it is so large that the named shells are a poor description. Most metals' empty p shells aren't projected on, so their neighbours' counts and shares take in part of that weight."]}, "run_times": {"this_property": ["Our DFT code, r²SCAN single point with density of states, 2 runs (24 atoms, 6×6×6 k-mesh, 10×10×10 k-mesh for the density of states): 52 to 70 s each on 16 vCPUs (AMD EPYC).", "Of these, the runs added for the analysis of the shells (methods run: r²SCAN) used 14 vCPU-minutes.", "Of these, the runs added for the analysis of the Fermi level (methods run: r²SCAN) used 19 vCPU-minutes.", "A calculation may also rest on runs that weren't added for it."]}}